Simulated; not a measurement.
{"formula": "GdTa3O9", "space_group": "C2/m", "property": "magnetic ordering temperature, exchange couplings and magnons", "method": {"name": "r²SCAN fit to collinear orders' energies, with a classical Monte Carlo", "program": "The DFT code and UppASD 6.0.2", "known_error": "Our tests had too few crystals with such spins to give its error."}, "notes": ["The couplings are from the energies of collinear orders, with the relaxed crystal held. 16 runs were made, in cells of up to 52 atoms. The k-meshes have 16 to 30 points.", "The magnons are from linear spin-wave theory without anisotropy.", "The Curie–Weiss temperature is much rougher than an ordering temperature, and can have the wrong sign where couplings compete.", "A coupling's neighbours are the number of such pairs that an atom of its first site has, on average.", "With the same couplings, quantum spins S would have mean-field and Curie–Weiss temperatures (S + 1)/S times as large as these classical ones.", "The model leaves out the spins' dipolar energy, which matters where they order at a few kelvin.", "The values leave out spin–orbit coupling.", "The remaining notes are on the crystal's structure and ground state.", "The gap in r²SCAN is typically 20 to 30% too narrow, by our tests.", "r²SCAN can choose the wrong magnetic order, or give one to a crystal that really has none."], "caution": "The crystal's structure or ground state is in some doubt; see the notes after the results.", "structure": {"cell": {"a": 12.458, "b": 7.551, "c": 6.496, "beta": 94.52}, "sites": [["Gd", "4i", 0.2324, 0, 0.5532], ["Ta", "4e", 0.25, 0.25, 0], ["Ta", "8j", 0.034, 0.2478, 0.2634], ["O", "4i", 0.0417, 0, 0.211], ["O", "4i", 0.2274, 0, 0.9182], ["O", "4i", 0.4265, 0, 0.689], ["O", "8j", 0.0901, 0.214, 0.5697], ["O", "8j", 0.0917, 0.2895, 0.953], ["O", "8j", 0.2086, 0.2129, 0.2823]], "relaxed_in": "r²SCAN", "starting_structure": "a calculated one from the Alexandria database"}, "values": {"neel_temperature_K": 0.62, "mean_field_temperature_K": 2.0, "curie_weiss_temperature_K": -2.1, "model_keeps_the_order": true, "magnon_bandwidth_meV": 0.15, "fastest_magnon_speed_km_per_s": 0.084, "slowest_magnon_speed_km_per_s": 0.02, "mean_spins_with_what_they_induce_μB": {"Gd": 7.0}, "chief_couplings": [{"pair": "Gd–Gd", "distance_Å": 3.87, "neighbours": 2, "spins": "opposed", "J_meV": -0.24}, {"pair": "Gd–Gd", "distance_Å": 5.78, "neighbours": 1, "spins": "opposed", "J_meV": -0.02}, {"pair": "Gd–Gd", "distance_Å": 6.5, "neighbours": 2, "spins": "parallel", "J_meV": -0.01}, {"pair": "Gd–Gd", "distance_Å": 6.76, "neighbours": 1, "spins": "opposed", "J_meV": 0.0}, {"pair": "Gd–Gd", "distance_Å": 6.91, "neighbours": 2, "spins": "opposed", "J_meV": -0.01}, {"pair": "Gd–Gd", "distance_Å": 7.28, "neighbours": 4, "spins": "parallel", "J_meV": 0.0}, {"pair": "Gd–Gd", "distance_Å": 7.55, "neighbours": 2, "spins": "parallel", "J_meV": 0.0}]}, "ground_state": {"method": "r²SCAN", "program": "dft", "energy_above_hull_meV_per_atom": 14, "magnetic_order": "antiferromagnetic"}, "notes_on_the_results": {"notes": ["They are fitted to E = −Σ J e·e over pairs of unit vectors, so a positive J favours parallel spins. There are 7 couplings, out to 7.6 Å, which take in those of longer bonds. The fit misses the energies by 0.00 meV per spin, where those energies span 0.53 meV per spin.", "All of one atom's couplings add up to: Gd +0.51 meV. In such a sum each counts as positive where it favours this order. In the model, parallel spins lie 0.53 meV per spin above this order, with the structure held.", "In the model this order is stable against every small turn, so no spiral, canting or other order lies lower.", "The remaining notes are on the crystal's structure and ground state.", "The crystal lies 14 meV per atom above another structure of this formula, one from the Materials Project in space group P2_1/m."]}, "run_times": {"this_property": ["r²SCAN single point, 2 runs (26 atoms, 30 k-points, spin-polarised): 26 to 43 s each on 4 vCPUs (AMD EPYC).", "r²SCAN single point, 14 runs (52 atoms, spin-polarised): from 18 s to 50 s (both of those: 18 k-points) on 16 vCPUs (AMD EPYC), summing to 6.1 min.", "UppASD, classical Heisenberg Monte Carlo temperature scan with the model's ground state and spin waves (2 spins and 14 couplings per cell, supercells of some thousands of spins): 26 s on 16 vCPUs (AMD EPYC).", "Together these used 1.8 vCPU-hours."]}}